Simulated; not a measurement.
{"formula": "Ag2P2O7", "space_group": "C2/m", "property": "magnetic ground state among collinear orders", "method": {"name": "r²SCAN", "program": "dft", "known_error": "On insulators without a U in our tests, it told rightly whether a magnet has a net moment or is an antiferromagnet in 124 of 135, missed measured ordered moments by 0.4 μB on average, and gave an order to 9 of 22 that really have none."}, "notes": ["The moments are spins alone, and a site's is that within a sphere whose radius is about 0.4 of its atom's shortest bond.", "A label such as O3 counts that element's sites, in the structure's order."], "caution": "Some of these results are doubtful; see the notes after them.", "values": {"magnetic_order": "antiferromagnetic", "kind_of_order_is_decided_in_this_method": true, "net_moment_μB_per_formula_unit": 0.0, "site_moments_μB": {"Ag": [0.44, -0.44], "O3": [0.06, -0.06]}, "list_of_orders": [{"order": "the ground state's order (spins opposed in all of the Ag–Ag pairs at 3.42 Å, none at 3.73 Å and none at 4.60 Å)", "energy_meV_per_magnetic_atom": -53}, {"order": "spins opposed in all of the Ag–Ag pairs at 3.42 Å, all at 3.73 Å and all at 4.60 Å", "energy_meV_per_magnetic_atom": -52}, {"order": "spins opposed in all of the Ag–Ag pairs at 3.42 Å, none at 3.73 Å and all at 4.60 Å", "energy_meV_per_magnetic_atom": -34}, {"order": "spins opposed in all of the Ag–Ag pairs at 3.42 Å, half at 3.73 Å and none at 4.60 Å", "energy_meV_per_magnetic_atom": -33}, {"order": "parallel spins", "energy_meV_per_magnetic_atom": 0}]}, "structure": {"cell": {"a": 7.206, "b": 8.866, "c": 4.581, "beta": 107.92}, "sites": [["Ag", "4g", 0, 0.3053, 0], ["P", "4i", 0.1974, 0, 0.4163], ["O", "2c", 0, 0, 0.5], ["O", "4i", 0.3637, 0, 0.7248], ["O", "8j", 0.2069, 0.1434, 0.2424]], "relaxed_in": "r²SCAN", "starting_structure": "a calculated one, made by putting other elements into a structure from the Materials Project or the Crystallography Open Database and relaxing it with the learned potential PET-OMat"}, "ground_state": {"method": "r²SCAN", "program": "dft", "energy_above_hull_meV_per_atom": 9}, "notes_on_the_results": {"notes": ["By their coarse meshes of k-points, the list's energies can be several meV off.", "The crystal lies 9 meV per atom above another structure of this formula, one built by analogy with a form of Pd₂P₂O₇, in space group C2/c.", "Spins are opposed in all of the Ag–Ag pairs at 3.45 Å and in none at 3.73 Å. The spins form alternating (011) layers, 2.0 Å apart.", "This is the lowest state found from 13 collinear starts. The list's distances and energies, per Ag, are from rougher runs with fewer k-points, on the structure relaxed from parallel spins. With the two compared states relaxed and with the full k-points, this state lies 54 meV per Ag below parallel spins. The list leaves out further states, from −33 up. In the list, the state at 0 is a metal.", "Without a U, the gap in r²SCAN of a compound with moments on an open d shell can be several times too narrow."]}}